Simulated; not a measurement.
{"formula": "RuSnSb6", "space_group": "C2/m", "property": "electric field gradients and quadrupole couplings", "method": {"name": "r²SCAN+rVV10", "program": "dft", "known_error": "In our tests on 74 crystals, 83 quadrupole couplings of various elements lay typically 10% from the measured ones, and within 25% four times in five, though small ones can be far off."}, "notes": ["The gradients are for atoms at rest. Vzz is the tensor's principal value of largest size. A coupling is the size of eQVzz/h, for the isotope's tabulated quadrupole moment Q (Stone, IAEA, INDC(NDS)-0833, 2021). A site's number counts its element's sites in the structure's order.", "Spin–orbit coupling is left out, which can move the gradients at and beside Sn and Sb. In our tests it moved some heavy elements' by next to nothing, and Bi's in Bi₂Se₃ by over half."], "caution": "Some of these results are doubtful; see the notes after them.", "values": {"sites": {"Ru": {"Vzz_1e21_V_per_m2": -1.64, "asymmetry": 0.71, "isotope": "101Ru", "quadrupole_coupling_size_MHz": 18.3, "highest_NQR_line_MHz": 5.08}, "Sn": {"Vzz_1e21_V_per_m2": -3.38, "asymmetry": 0.97}, "Sb1": {"Vzz_1e21_V_per_m2": 5.09, "asymmetry": 0.84, "Vzz_axis": "at 53° to its shortest bond (to Sb)", "isotope": "121Sb", "quadrupole_coupling_size_MHz": 66.8, "highest_NQR_line_MHz": 18.1}, "Sb2": {"Vzz_1e21_V_per_m2": -34.0, "asymmetry": 0.58, "Vzz_axis": "along b", "isotope": "121Sb", "quadrupole_coupling_size_MHz": 447, "highest_NQR_line_MHz": 127}, "Sb3": {"Vzz_1e21_V_per_m2": -19.2, "asymmetry": 0.59, "Vzz_axis": "towards a neighbouring Ru", "isotope": "121Sb", "quadrupole_coupling_size_MHz": 252, "highest_NQR_line_MHz": 71.5}, "Sb4": {"Vzz_1e21_V_per_m2": -19.5, "asymmetry": 0.7, "Vzz_axis": "at 22° to its shortest bond (to Ru)", "isotope": "121Sb", "quadrupole_coupling_size_MHz": 256, "highest_NQR_line_MHz": 71.0}}}, "structure": {"cell": {"a": 13.707, "b": 9.569, "c": 9.778, "beta": 134.4}, "sites": [["Ru", "4e", 0.25, 0.25, 0], ["Sn", "4f", 0.25, 0.25, 0.5], ["Sb", "4i", 0.1293, 0, 0.2634], ["Sb", "4i", 0.1777, 0, 0.0213], ["Sb", "8j", 0.0212, 0.3509, 0.8717], ["Sb", "8j", 0.1452, 0.153, 0.6681]], "relaxed_in": "r²SCAN+rVV10", "starting_structure": "a calculated one from the Alexandria database"}, "ground_state": {"method": "r²SCAN+rVV10", "program": "dft", "energy_above_hull_meV_per_atom": 96, "magnetic_order": "none"}, "notes_on_the_results": {"notes": ["By Löwdin's projections, Sb2's p orbital along the axis of Vzz holds 1.23 electrons, and the two across it 0.95 each on average; Sb3's p orbital along the axis of Vzz holds 1.18 electrons, and the two across it 1.03 each on average; Sb4's p orbital along the axis of Vzz holds 1.19 electrons, and the two across it 1.03 each on average. These counts move charge from anions to cations, so they compare only between sites with like neighbours, and to about 0.03 electron. In our tests such counts followed large changes of a gradient, but not always those of about 10%.", "At Ru and Sn, a coarser mesh of k-points may change the gradient by up to a quarter, or by 0.04 × 10²¹ V/m² where it is small.", "Where the asymmetry is near 1, Vzz's sign and axis say little."]}, "run_times": {"this_property": ["r²SCAN+rVV10 single point with electric field gradients, 2 runs (16 atoms): 26 s (192 k-points) and 89 s (448 k-points) on 16 vCPUs (Intel Xeon).", "r²SCAN+rVV10 single point (16 atoms, 192 k-points): 46 s on 16 vCPUs (Intel Xeon).", "Together these used 43 vCPU-minutes."]}}